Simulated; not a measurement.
{"formula": "Y3Ni4", "space_group": "Cmcm", "property": "electric field gradients and quadrupole couplings", "method": {"name": "r²SCAN", "program": "our DFT code", "known_error": "In our tests on 74 crystals, 83 quadrupole couplings of various elements lay typically 10% from the measured ones, and within 25% four times in five, though small ones can be far off."}, "notes": ["The gradients are for atoms at rest. Vzz is the tensor's principal value of largest size. A coupling is the size of eQVzz/h, for the isotope's tabulated quadrupole moment Q (Stone, IAEA, INDC(NDS)-0833, 2021). A site's number counts its element's sites in the structure's order."], "caution": "Some of these results are doubtful; see the notes after them.", "structure": {"cell": {"a": 4.042, "b": 9.716, "c": 12.934}, "sites": [["Y", "4c", 0, 0.0022, 0.25], ["Y", "8f", 0, 0.2848, 0.1023], ["Ni", "4a", 0, 0, 0], ["Ni", "4c", 0, 0.7048, 0.25], ["Ni", "8f", 0, 0.429, 0.5847]], "relaxed_in": "r²SCAN", "starting_structure": "a calculated one from the Alexandria database"}, "values": {"sites": {"Y1": {"Vzz_1e21_V_per_m2": 2.04, "asymmetry": 0.11}, "Y2": {"Vzz_1e21_V_per_m2": 5.52, "asymmetry": 0.56}, "Ni1": {"Vzz_1e21_V_per_m2": 1.7, "asymmetry": 0.69, "Vzz_axis": "at 89° to its shortest bond (to Ni)", "isotope": "61Ni", "quadrupole_coupling_size_MHz": 6.65, "highest_NQR_line_MHz": 3.58}, "Ni2": {"Vzz_1e21_V_per_m2": -3.81, "asymmetry": 0.32, "Vzz_axis": "along c", "isotope": "61Ni", "quadrupole_coupling_size_MHz": 14.9, "highest_NQR_line_MHz": 7.59}, "Ni3": {"Vzz_1e21_V_per_m2": 5.18, "asymmetry": 0.35, "Vzz_axis": "at 89° to its shortest bond (to Ni)", "isotope": "61Ni", "quadrupole_coupling_size_MHz": 20.3, "highest_NQR_line_MHz": 10.3}}}, "ground_state": {"method": "r²SCAN", "program": "our DFT code", "energy_above_hull_meV_per_atom": 24, "magnetic_order": "none"}, "notes_on_the_results": {"notes": ["By Löwdin's projections, Ni1's d orbitals hold 8.89 electrons, and dxy + dx²−y² − (dxz + dyz)/2 − dz² is −0.13, with z along the axis of Vzz; Ni2's d orbitals hold 8.87 electrons, and dxy + dx²−y² − (dxz + dyz)/2 − dz² is +0.03, with z along the axis of Vzz; Ni3's d orbitals hold 8.90 electrons, and dxy + dx²−y² − (dxz + dyz)/2 − dz² is −0.07, with z along the axis of Vzz. These counts move charge from anions to cations, so they compare only between sites with like neighbours, and to about 0.03 electron. A positive imbalance makes Vzz more positive, but uneven p orbitals, which aren't counted, often outweigh it.", "The gradient at Ni1, Ni2 and Ni3 is less sure than the known error says. In our repeats of gradients over 0.3 × 10²¹ V/m² that passed our other checks, our DFT code's and VASP's sizes differed by over a quarter at 17 of 48 sites of Ni and 12 of 44 of Ir, against 4% of all others.", "At Y1 and Y2, a coarser mesh of k-points may change the gradient by up to a quarter, or by 0.04 × 10²¹ V/m² where it is small.", "The remaining notes are on the crystal's structure and ground state.", "Another structure of this formula, one built by analogy with a form of Y₃Co₄, in space group Immm, lies 15 meV per atom below the crystal."]}, "run_times": {"this_property": ["Our DFT code, r²SCAN single point with electric field gradients, 2 runs (14 atoms): 24 s (384 k-points) and 35 s (768 k-points) on 16 vCPUs (AMD EPYC).", "Our DFT code, r²SCAN single point (14 atoms, 384 k-points, spin-polarised): 2.6 min on 16 vCPUs (AMD EPYC).", "Together these used 58 vCPU-minutes."]}}